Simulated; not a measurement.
{"formula": "Mg30CoAlO32", "space_group": "P4/mmm", "property": "electric field gradients and quadrupole couplings", "method": {"name": "r²SCAN+U (U = 2.3 eV on Co)", "program": "dft", "known_error": "In our tests on 74 crystals, none a known magnet or with a U, 83 quadrupole couplings lay typically 10% from the measured ones, but small ones can be far off, and in four salts with nearly degenerate d orbitals Fe's Mössbauer splittings were mostly 1.6 to 3 times too large."}, "notes": ["The gradients are for atoms at rest. Vzz is the tensor's principal value of largest size. A coupling is the size of eQVzz/h, for the isotope's tabulated quadrupole moment Q (Stone, IAEA, INDC(NDS)-0833, 2021). A site's number counts its element's sites in the structure's order.", "The gradients are those of the magnetic state, whose order, uneven filling of the orbitals or slight distortion can give a site a gradient or an asymmetry that the structure's symmetry forbids. Where it makes a site's atoms differ, the largest is given. An NQR line leaves out the hyperfine field of that order, which would split it.", "The remaining notes are on the crystal's structure and ground state.", "In our tests on oxides, the gap in r²SCAN with a U missed measured ones by 0.5 eV on average, and was about as often too wide as too narrow.", "r²SCAN+U can choose the wrong magnetic order, or give one to a crystal that really has none."], "caution": "Some of these results are doubtful; see the notes after them.", "structure": {"cell": {"a": 8.405, "c": 8.402}, "sites": [["Mg", "1a", 0, 0, 0], ["Mg", "1c", 0.5, 0.5, 0], ["Mg", "2e", 0, 0.5, 0.5], ["Mg", "2f", 0, 0.5, 0], ["Mg", "4j", 0.2488, 0.2488, 0], ["Mg", "4k", 0.2462, 0.2462, 0.5], ["Mg", "8s", 0.2468, 0, 0.2523], ["Mg", "8t", 0.2484, 0.5, 0.2499], ["Co", "1b", 0, 0, 0.5], ["Al", "1d", 0.5, 0.5, 0.5], ["O", "2g", 0, 0, 0.2384], ["O", "2h", 0.5, 0.5, 0.2638], ["O", "4i", 0, 0.5, 0.2505], ["O", "4l", 0.2527, 0, 0], ["O", "4m", 0.2647, 0, 0.5], ["O", "4n", 0.2532, 0.5, 0], ["O", "4o", 0.267, 0.5, 0.5], ["O", "8r", 0.2506, 0.2506, 0.2506]], "relaxed_in": "r²SCAN+U (U = 2.3 eV on Co)", "starting_structure": "a calculated one from the Materials Project"}, "values": {"sites": {"Mg1": {"Vzz_1e21_V_per_m2": -1.72, "asymmetry": 0.0, "isotope": "25Mg", "quadrupole_coupling_size_MHz": 8.27, "highest_NQR_line_MHz": 2.48}, "Mg2": {"Vzz_1e21_V_per_m2": 2.01, "asymmetry": 0.0, "isotope": "25Mg", "quadrupole_coupling_size_MHz": 9.66, "highest_NQR_line_MHz": 2.9}, "Mg3": {"Vzz_1e21_V_per_m2": 2.84, "asymmetry": 0.96, "isotope": "25Mg", "quadrupole_coupling_size_MHz": 13.7, "highest_NQR_line_MHz": 3.64}, "Mg4": {"Vzz_1e21_V_per_m2": -0.61, "asymmetry": 0.94, "isotope": "25Mg", "quadrupole_coupling_size_MHz": 2.91, "highest_NQR_line_MHz": 0.778}, "Mg5": {"Vzz_1e21_V_per_m2": 0.067, "asymmetry": 0.08, "isotope": "25Mg", "quadrupole_coupling_size_MHz": 0.321, "highest_NQR_line_MHz": 0.096}, "Mg6": {"Vzz_1e21_V_per_m2": -0.16, "asymmetry": 0.79, "isotope": "25Mg", "quadrupole_coupling_size_MHz": 0.77, "highest_NQR_line_MHz": 0.211}, "Mg7": {"Vzz_1e21_V_per_m2": -0.27, "asymmetry": 0.23, "isotope": "25Mg", "quadrupole_coupling_size_MHz": 1.29, "highest_NQR_line_MHz": 0.382}, "Mg8": {"Vzz_1e21_V_per_m2": 0.29, "asymmetry": 0.54, "isotope": "25Mg", "quadrupole_coupling_size_MHz": 1.4, "highest_NQR_line_MHz": 0.4}, "Co": {"Vzz_1e21_V_per_m2": -1.21, "asymmetry": 0.0, "isotope": "59Co", "quadrupole_coupling_size_MHz": 12.3, "highest_NQR_line_MHz": 2.64}, "Al": {"Vzz_1e21_V_per_m2": 0.55, "asymmetry": 0.0, "Vzz_axis": "along c (towards a neighbouring O)", "isotope": "27Al", "quadrupole_coupling_size_MHz": 1.95, "highest_NQR_line_MHz": 0.586}, "O1": {"Vzz_1e21_V_per_m2": 0.71, "asymmetry": 0.0, "isotope": "17O", "quadrupole_coupling_size_MHz": 0.442, "highest_NQR_line_MHz": 0.132}, "O2": {"Vzz_1e21_V_per_m2": 2.6, "asymmetry": 0.0, "isotope": "17O", "quadrupole_coupling_size_MHz": 1.61, "highest_NQR_line_MHz": 0.484}, "O3": {"Vzz_1e21_V_per_m2": -0.5, "asymmetry": 0.98, "isotope": "17O", "quadrupole_coupling_size_MHz": 0.31, "highest_NQR_line_MHz": 0.082}, "O4": {"Vzz_1e21_V_per_m2": 0.28, "asymmetry": 0.42, "isotope": "17O", "quadrupole_coupling_size_MHz": 0.172, "highest_NQR_line_MHz": 0.05}, "O5": {"Vzz_1e21_V_per_m2": -0.7, "asymmetry": 0.97, "isotope": "17O", "quadrupole_coupling_size_MHz": 0.435, "highest_NQR_line_MHz": 0.116}, "O6": {"Vzz_1e21_V_per_m2": -0.39, "asymmetry": 0.2, "isotope": "17O", "quadrupole_coupling_size_MHz": 0.241, "highest_NQR_line_MHz": 0.072}, "O7": {"Vzz_1e21_V_per_m2": 2.55, "asymmetry": 0.14, "isotope": "17O", "quadrupole_coupling_size_MHz": 1.58, "highest_NQR_line_MHz": 0.471}, "O8": {"Vzz_1e21_V_per_m2": 0.22, "asymmetry": 0.57, "isotope": "17O", "quadrupole_coupling_size_MHz": 0.135, "highest_NQR_line_MHz": 0.038}}}, "ground_state": {"method": "r²SCAN+U", "program": "dft", "energy_above_hull_meV_per_atom": 32, "magnetic_order": "ferromagnetic", "kind_of_order_is_decided_in_this_method": false}, "notes_on_the_results": {"notes": ["By Löwdin's projections, Al's p orbital along the axis of Vzz holds 0.49 electrons, and the two across it 0.49 each on average. These counts move charge from anions to cations, so they compare only between sites with like neighbours, and to about 0.03 electron. In our tests an imbalance of under 0.2 electron followed the gradient poorly.", "Where the asymmetry is near 1, Vzz's sign and axis say little.", "The remaining notes are on the crystal's structure and ground state.", "The lowest calculated mixture of competing phases rests on the fitted energy of Co, with which that metal's compounds are usually off by 0.1 eV for each of its atoms, and seldom by over 0.3. Alloys and other metal-rich compounds of Co are left out in r²SCAN+U, and one of them might lower the mixture.", "The magnetic order is undecided, since the lowest states are too close to rank with confidence. The spins lie 8.4 Å or more apart and hardly couple, so they would be paramagnetic at all but the lowest temperatures."]}, "run_times": {"this_property": ["r²SCAN+U single point with electric field gradients (64 atoms, 128 k-points, spin-polarised): 2.8 min on 16 vCPUs (Intel Xeon).", "r²SCAN+U single point (64 atoms, 128 k-points, spin-polarised): 3.5 min on 16 vCPUs (Intel Xeon).", "Together these used 1.7 vCPU-hours."]}}